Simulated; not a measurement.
{"formula": "Ca3Ni2Zn9", "space_group": "Immm", "property": "Bader charges", "method": {"name": "r²SCAN, with Bader's analysis of the density", "program": "our DFT code", "known_error": "In our tests on over 100 crystals, our DFT code's and VASP's mean charges of an element differed by 0.01 e in the median, and by about 0.3 e at most, in perchlorates, where our DFT code's match a calculation with all the electrons."}, "notes": ["Sites are numbered by element in the order of the structure's list, and are given only where an element's atoms differ by 0.05 e or more.", "A Bader charge is not an oxidation state: in a salt it's usually smaller, and in an alloy it also counts how the atoms share the space.", "Our own script averages the atoms' charges, and gives any maximum of the density on a bond between two like atoms of a non-metal or metalloid to those atoms.", "Electrons between the atoms, as in an electride, count as an atom's unless the density has a maximum there."], "values": {"mean_charges_e": {"Ca": 1.36, "Ni": -0.5, "Zn": -0.34}, "charges_of_unlike_sites_e": {"Zn1": -0.24, "Zn2": -0.32, "Zn3": -0.39}, "mean_basin_volumes_Å3": {"Ca": 13.6, "Ni": 16.5, "Zn": 18.7}}, "structure": {"cell": {"a": 4.241, "b": 9.131, "c": 12.499}, "sites": [["Ca", "2a", 0, 0, 0], ["Ca", "4i", 0, 0, 0.3065], ["Ni", "4h", 0, 0.1927, 0.5], ["Zn", "2d", 0.5, 0, 0.5], ["Zn", "8l", 0, 0.2812, 0.1161], ["Zn", "8l", 0, 0.3514, 0.3371]], "relaxed_in": "r²SCAN", "starting_structure": "a calculated one from the Alexandria database"}, "ground_state": {"method": "r²SCAN", "program": "our DFT code", "energy_above_hull_meV_per_atom": 50, "magnetic_order": "none"}, "run_times": {"this_property": ["Our DFT code, r²SCAN single point with Bader charges (14 atoms, 400 k-points): 19 s on 16 vCPUs (AMD EPYC)."]}}